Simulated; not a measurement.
{"formula": "Ba6AgN", "space_group": "R-3", "property": "relaxed structure and formation energy", "method": {"name": "r²SCAN", "program": "dft", "known_error": "On alloys and other crystals with few anions or none in our tests, it missed measured formation enthalpies by 0.05 eV per atom and volumes by 1.5% on average. Its competing phases and elements may have used any of our builds. Put on one zero, their energies agreed within 0.13 meV per atom in nine of ten, but about one magnetic run in fifty ended in another state."}, "notes": ["A learned potential took the relaxation's first steps, and DFT finished it. No distortion of lower symmetry was looked for, except any that an order of spins or orbitals brings, so the crystal may be unstable against one.", "The hull is built from a list of measured and predicted phases of these elements, in the same method. Most of those were relaxed by a learned potential and then loosely by DFT, which in a few left the potential's cell as it was.", "In our tests the cohesive energies of 22 transition metals missed by 0.4 eV per atom on average, and a compound carries its elements' errors in proportion.", "The states at the Fermi level are averaged over about 0.1 eV.", "The formation energy is relative to bcc Ba, fcc Ag and N₂ molecules.", "Our list of phases has no other structure of this formula, so none was compared.", "r²SCAN can give a metal moments that are too large, or that the real one lacks, and can choose the wrong order."], "caution": "Some of these results are doubtful; see the notes after them.", "structure": {"cell": {"a": 7.73, "c": 21.869}, "sites": [["Ba", "18f", 0.004, 0.2952, 0.4248], ["Ag", "3a", 0, 0, 0], ["N", "3b", 0, 0, 0.5]], "relaxed_in": "r²SCAN", "before_relaxation": {"source": "a calculated one from the Alexandria database", "space_group": "R-3", "cell": {"a": 7.7, "c": 22.188}, "sites": [["Ba", "18f", 0.0045, 0.2995, 0.4246], ["Ag", "3a", 0, 0, 0], ["N", "3b", 0, 0, 0.5]]}}, "values": {"formation_energy_eV_per_atom": -0.232, "energy_above_hull_meV_per_atom": 61, "cohesive_energy_eV_per_atom": 2.72, "band_gap_eV": 0.0, "states_at_fermi_level_per_eV_per_atom": 0.78, "unenhanced_sommerfeld_coefficient_mJ_per_K2_per_mol_of_atoms": 1.85, "density_g_per_cm3": 4.16, "volume_Å3_per_atom": 47.15, "magnetic_order": "ferromagnetic", "kind_of_order_is_decided_in_this_method": false, "net_moment_μB_per_formula_unit": 0.16, "dimensions_of_bonding": 3, "is_polar": false, "nearest_neighbours_Å": {"Ba–N": 2.8, "Ba–Ag": 3.41}, "neighbours": {"Ba": "1 N at 2.80 Å and 1 Ag at 3.41 Å (N–Ba–Ag 136°)", "Ag": "6 Ba at 3.41 Å [octahedron]", "N": "6 Ba at 2.80 Å [NBa₆ octahedron]"}, "shortest_distances_of_other_pairs_Å": {"Ba–Ba": 3.93}, "energy_above_that_mixture_meV_per_atom": 61}, "notes_on_the_results": {"notes": ["The magnetic order is undecided, since no order with opposed spins was tried."]}, "run_times": {"relaxation_and_ground_state": ["The learned potential PET-MAD, first guess at the structure, which DFT may not use (8 atoms): 13 s on 4 vCPUs (AMD EPYC).", "r²SCAN single point, 4 runs (8 atoms): from 8 s (98 k-points, light settings) to 31 s (98 k-points, spin-polarised, light settings) on 4 vCPUs (AMD EPYC), summing to 89 s.", "r²SCAN relaxation, 4 runs (8 atoms): from 14 s (100 k-points, 5 steps) to 49 s (320 k-points, spin-polarised, 4 steps) on 16 vCPUs (AMD EPYC), summing to 1.9 min.", "r²SCAN single point with band energies (8 atoms, 320 k-points, bands at 138 k-points, spin-polarised): 49 s on 16 vCPUs (AMD EPYC).", "Together these used 50 vCPU-minutes."]}}